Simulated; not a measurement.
{"material": "amorphous SiO₂/largely crystalline HfO₂ with an oxide layer of 75% Nb and 25% Sn", "family": "dipole layers between amorphous silica and largely crystalline hafnia", "design": {"dopant": "Nb", "codopant": "Sn", "share": 25}, "added_cations_1e14_per_cm2": {"Nb": 5.44, "Sn": 1.81}, "method": "Learned potentials made this structure. NEP89 quenched the two films, and PET-MAD relaxed them, and then, with every mass set to 25 u, melted the middle of the stack at 5000 K, held it at 3200 K for 4.5 ps, cooled it to 1400 K in 9 ps and then to 100 K, and relaxed it. r²SCAN at 500 eV (PAW, Γ point, dipole correction) then relaxed it for up to 12 steps, towards 0.12 eV/Å. Atoms tagged 0 stayed where the potentials put them, and those tagged 2 moved as one body. The undoped stacks' and crystalline oxides' values were calculated beforehand in the DFT code, with the same PAW files. A threshold shift is the vacuum step of a blank, which is the same stack with a layer of HfO₂, less this stack's.", "check_against_measurements": "This method missed its check: for six elements, differences between mean shifts were 0.32 V off, where 0.25 was allowed and predicting no change gives 0.44. That supports a large change's direction, and not its size. The other quantities are unchecked. No measured shift was compared for Nb. No measured shift was compared for Sn.", "limits": "There is no silicon channel, gate metal or fixed charge, and the layer was put at the interface by hand. The potentials have no explicit long-range electrostatics. PET-MAD's energies favour large dipoles more than r²SCAN's do, so it probably exaggerates differences between layers. The slab's free faces can set its gap. The melt's height is fixed by an assumed volume for each oxide, which the added thickness mostly repeats.", "note": "This is one small glass. Its step scatters from glass to glass by 0.6 to 1.2 V, depending on the layer, so only the mean of many is a prediction. A state's shares are as the DFT code divides it among the atoms, and another division would give other shares.", "zero_of_the_shifts": "The blank only adds HfO₂ to HfO₂, which should shift nothing, yet its vacuum step lies 0.26 ± 0.05 V from that of the stack with no layer, for an unknown cause. So the zero of these shifts is unsure by about that much, and those from the blank were mostly more negative than the measured ones. This layer's mean shift is negative from the blank and positive from the stack with no layer, so the calculation doesn't show which way it moves a threshold.", "threshold_shift_of_all_cells_V": {"mean": -0.261, "standard_error": 0.077, "cells": 123, "mean_from_the_stack_with_no_layer": 0.012}, "r2SCAN": {"vacuum_step_hafnia_less_silica_eV": -1.815, "slab_gap_eV": 3.446, "highest_filled_state_shares": {"Si": 0.0, "O": 0.95, "Hf": 0.04, "Nb": 0.0, "Sn": 0.0}, "lowest_empty_state_shares": {"Si": 0.01, "O": 0.36, "Hf": 0.04, "Nb": 0.51, "Sn": 0.08}, "threshold_shift_V": 0.336, "largest_force_left_eV_per_angstrom": 0.101, "dopants": {"Nb": {"effective_coordination_number": 4.84, "oxygen_bond_angstrom": 1.931, "share_of_its_oxygens_on_Si": 0.23, "share_of_its_oxygens_on_Hf": 0.63}, "Sn": {"effective_coordination_number": 4.82, "oxygen_bond_angstrom": 2.004, "share_of_its_oxygens_on_Si": 0.22, "share_of_its_oxygens_on_Hf": 0.33}}, "Si_O_Si_bridges": 43, "oxygens_on_one_Si": 10, "O_O_bonds": 0}, "structure_from_the_learned_potentials": {"cell_angstrom": [10.5, 10.5, 30.0], "elements": "Si O Si O O O O O O Si O O Si O O O Si O O O Si O O O Si O O O O O Si O Si Si Si Si Si Si O O O O O Si Si O O O Si O O Si O Si Si O O Si O Si O O O O Si O O O O O Si O O Hf O O O O O O O O Hf Hf O Hf O O Hf O O O O O O O O O Hf Hf Hf Hf Hf Hf Hf O Hf O O O O O Hf Hf Hf Hf O O O Hf O O O Hf O O O Hf O O O O O Hf Hf O O O O Hf O Hf O O O O O Nb O O O Nb Nb O Sn O Sn O O Nb O O O Nb O O O Nb O O O", "tags": "001010011000010001111111000001010000111000110110110101100110010001101110211221221112112121212112221212111221111211212211222211222212122112121221111111111111111111111111111", "positions_angstrom": [[4.132, 8.754, 6.135], [2.688, 8.373, 5.434], [9.883, 8.737, 13.315], [7.721, 10.191, 6.497], [9.636, 4.612, 15.068], [3.812, 10.216, 6.743], [1.936, 1.716, 6.254], [4.003, 3.069, 10.342], [5.699, 9.028, 11.184], [5.612, 3.394, 6.847], [0.353, 2.418, 8.344], [10.269, 0.332, 6.85], [8.254, 7.881, 8.671], [9.19, 2.652, 10.537], [8.756, 3.938, 8.106], [3.432, 5.638, 8.554], [9.342, 2.672, 8.937], [2.713, 0.988, 11.203], [3.244, 9.151, 12.209], [6.647, 3.024, 10.885], [4.268, 8.236, 11.346], [5.45, 5.185, 10.662], [8.272, 2.637, 12.963], [1.497, 6.517, 10.4], [0.407, 1.832, 6.805], [3.043, 1.366, 8.523], [9.001, 9.326, 8.654], [4.945, 4.82, 6.424], [0.233, 7.231, 5.755], [0.634, 7.856, 12.76], [9.237, 6.753, 6.193], [3.613, 7.878, 9.911], [8.638, 3.799, 6.479], [2.546, 6.866, 9.178], [3.883, 5.871, 6.999], [1.753, 7.31, 6.281], [0.738, 6.466, 11.864], [4.567, 6.427, 17.455], [5.09, 0.725, 9.985], [9.83, 2.774, 5.978], [2.514, 5.866, 6.103], [5.71, 3.415, 8.452], [2.404, 3.656, 14.796], [3.333, 0.237, 12.523], [7.04, 8.724, 6.277], [4.555, 6.944, 12.263], [0.487, 10.42, 18.824], [8.46, 1.379, 8.459], [5.462, 3.694, 10.035], [7.392, 0.656, 11.417], [4.424, 7.41, 7.023], [8.352, 7.054, 11.571], [5.634, 8.903, 5.473], [5.651, 5.771, 12.167], [7.908, 2.224, 11.478], [9.16, 6.843, 7.816], [8.917, 5.226, 5.766], [3.662, 1.527, 9.997], [7.856, 7.286, 10.071], [3.354, 1.25, 6.955], [6.888, 8.104, 7.799], [9.672, 6.114, 11.558], [7.098, 3.296, 6.182], [4.581, 2.198, 6.443], [8.854, 0.055, 7.609], [4.93, 0.621, 12.581], [1.408, 5.401, 12.859], [1.863, 7.658, 7.9], [5.415, 4.813, 13.475], [7.165, 6.313, 12.352], [5.86, 0.144, 11.303], [8.114, 7.74, 5.531], [9.225, 1.517, 24.512], [6.897, 1.49, 19.379], [8.261, 3.022, 18.951], [6.416, 1.514, 24.562], [9.226, 5.019, 24.51], [8.147, 8.647, 20.872], [1.486, 3.265, 22.751], [3.981, 8.515, 24.513], [8.982, 8.358, 14.703], [9.256, 8.116, 17.39], [0.674, 8.533, 18.032], [0.02, 10.264, 24.139], [7.654, 6.776, 19.285], [4.366, 3.363, 20.391], [3.976, 1.522, 24.508], [8.103, 4.841, 20.794], [7.853, 1.516, 23.04], [5.643, 10.358, 18.797], [4.017, 6.764, 22.554], [0.46, 6.57, 18.683], [9.232, 8.517, 24.513], [5.856, 3.196, 18.952], [5.478, 8.436, 20.409], [3.973, 5.019, 24.514], [6.415, 5.015, 24.564], [4.011, 3.272, 22.554], [9.001, 6.34, 16.187], [5.27, 6.766, 24.139], [6.99, 8.671, 18.999], [2.604, 5.017, 23.037], [9.612, 3.232, 20.468], [9.458, 6.749, 20.359], [4.203, 6.841, 20.517], [6.736, 3.266, 22.75], [0.023, 6.766, 24.135], [5.451, 5.189, 20.369], [7.072, 9.204, 16.857], [7.15, 6.193, 15.364], [0.188, 1.489, 20.757], [9.262, 3.264, 22.556], [1.608, 4.974, 19.108], [1.641, 1.518, 19.249], [7.853, 5.016, 23.039], [4.267, 10.25, 20.508], [9.265, 10.264, 22.555], [1.166, 5.016, 24.561], [8.227, 10.38, 18.903], [9.589, 10.245, 20.439], [1.166, 1.515, 24.566], [6.422, 8.517, 24.565], [6.739, 10.265, 22.747], [5.265, 3.266, 24.137], [1.794, 4.7, 17.02], [8.131, 1.476, 20.962], [6.741, 6.767, 22.753], [5.273, 10.264, 24.137], [1.489, 10.266, 22.751], [4.016, 10.262, 22.556], [0.044, 8.45, 20.145], [9.266, 6.767, 22.553], [0.119, 5.05, 20.641], [2.608, 8.517, 23.039], [2.602, 1.516, 23.04], [2.865, 1.523, 20.906], [2.873, 5.016, 20.846], [1.492, 6.768, 22.745], [2.993, 8.524, 20.895], [0.016, 3.264, 24.139], [0.434, 6.752, 15.689], [7.857, 8.516, 23.04], [1.172, 8.514, 24.562], [3.199, 0.151, 18.818], [10.447, 10.199, 13.681], [7.047, 3.505, 15.562], [2.537, 0.581, 13.888], [2.891, 3.21, 16.55], [4.665, 3.416, 16.277], [1.996, 1.493, 16.717], [5.399, 1.515, 20.759], [4.11, 9.632, 17.396], [5.816, 4.891, 15.334], [4.405, 10.479, 15.941], [1.112, 5.142, 14.807], [8.371, 0.937, 15.632], [8.717, 2.797, 14.836], [2.51, 8.636, 17.219], [5.148, 7.923, 17.807], [8.632, 9.664, 16.104], [3.434, 6.236, 18.634], [5.863, 5.447, 17.652], [0.542, 3.221, 18.952], [7.167, 4.763, 18.99], [0.191, 9.934, 16.322], [0.137, 2.166, 14.787], [3.08, 3.196, 18.778], [1.039, 0.637, 15.055], [8.721, 8.509, 12.202], [8.523, 5.147, 17.682], [4.244, 6.099, 15.92]]}, "structure_after_r2SCAN": {"cell_angstrom": [10.5, 10.5, 30.0], "elements": "Si O Si O O O O O O Si O O Si O O O Si O O O Si O O O Si O O O O O Si O Si Si Si Si Si Si O O O O O Si Si O O O Si O O Si O Si Si O O Si O Si O O O O Si O O O O O Si O O Hf O O O O O O O O Hf Hf O Hf O O Hf O O O O O O O O O Hf Hf Hf Hf Hf Hf Hf O Hf O O O O O Hf Hf Hf Hf O O O Hf O O O Hf O O O Hf O O O O O Hf Hf O O O O Hf O Hf O O O O O Nb O O O Nb Nb O Sn O Sn O O Nb O O O Nb O O O Nb O O O", "tags": "001010011000010001111111000001010000111000110110110101100110010001101110211221221112112121212112221212111221111211212211222211222212122112121221111111111111111111111111111", "positions_angstrom": [[4.132, 8.754, 6.135], [2.688, 8.373, 5.434], [9.937, 8.666, 13.25], [7.721, 10.191, 6.497], [9.912, 4.574, 14.833], [3.812, 10.216, 6.743], [1.936, 1.716, 6.254], [4.065, 2.995, 10.383], [5.761, 8.952, 11.111], [5.612, 3.394, 6.847], [0.353, 2.418, 8.344], [10.269, 0.332, 6.85], [8.254, 7.881, 8.671], [9.232, 2.639, 10.535], [8.756, 3.938, 8.106], [3.432, 5.638, 8.554], [9.342, 2.672, 8.937], [2.789, 0.862, 11.151], [3.362, 9.059, 12.246], [6.691, 2.969, 10.882], [4.343, 8.154, 11.329], [5.527, 5.157, 10.564], [8.325, 2.468, 12.938], [1.494, 6.48, 10.364], [0.407, 1.832, 6.805], [3.043, 1.366, 8.523], [9.001, 9.326, 8.654], [4.945, 4.82, 6.424], [0.233, 7.231, 5.755], [0.697, 7.79, 12.725], [9.237, 6.753, 6.193], [3.624, 7.851, 9.918], [8.638, 3.799, 6.479], [2.546, 6.866, 9.178], [3.883, 5.871, 6.999], [1.753, 7.31, 6.281], [0.797, 6.403, 11.841], [4.794, 6.092, 17.155], [5.146, 0.662, 9.895], [9.83, 2.774, 5.978], [2.514, 5.866, 6.103], [5.71, 3.415, 8.452], [2.62, 3.491, 14.496], [3.458, 0.153, 12.459], [7.04, 8.724, 6.277], [4.635, 6.851, 12.234], [0.956, 9.957, 18.441], [8.46, 1.379, 8.459], [5.504, 3.638, 10.029], [7.468, 0.577, 11.293], [4.424, 7.41, 7.023], [8.414, 6.977, 11.537], [5.634, 8.903, 5.473], [5.732, 5.686, 12.078], [7.955, 2.144, 11.433], [9.16, 6.843, 7.816], [8.917, 5.226, 5.766], [3.72, 1.47, 9.969], [7.901, 7.228, 10.052], [3.354, 1.25, 6.955], [6.888, 8.104, 7.799], [9.728, 6.03, 11.572], [7.098, 3.296, 6.182], [4.581, 2.198, 6.443], [8.854, 0.055, 7.609], [5.039, 0.568, 12.485], [1.553, 5.375, 12.812], [1.863, 7.658, 7.9], [5.555, 4.589, 13.276], [7.227, 6.239, 12.304], [5.937, 0.068, 11.196], [8.114, 7.74, 5.531], [9.609, 1.162, 24.074], [7.24, 1.166, 18.957], [8.591, 2.706, 18.502], [6.8, 1.16, 24.125], [9.61, 4.664, 24.072], [8.503, 8.394, 20.384], [1.87, 2.911, 22.313], [4.365, 8.161, 24.076], [9.162, 8.243, 14.67], [9.336, 7.834, 17.311], [1.049, 8.078, 17.52], [0.404, 9.909, 23.701], [7.832, 6.385, 19.066], [4.681, 3.008, 19.973], [4.36, 1.167, 24.07], [8.438, 4.43, 20.389], [8.237, 1.162, 22.602], [6.051, 9.993, 18.457], [4.401, 6.41, 22.116], [0.744, 6.197, 18.321], [9.616, 8.163, 24.075], [6.165, 2.826, 18.54], [5.873, 8.14, 20.14], [4.357, 4.665, 24.076], [6.799, 4.66, 24.126], [4.395, 2.918, 22.116], [9.164, 6.234, 15.885], [5.654, 6.411, 23.701], [7.343, 8.273, 18.648], [2.989, 4.662, 22.6], [9.951, 2.855, 20.029], [9.812, 6.386, 19.908], [4.603, 6.562, 20.094], [7.12, 2.912, 22.312], [0.407, 6.411, 23.697], [5.774, 4.825, 19.958], [7.089, 8.958, 16.456], [7.327, 5.966, 15.086], [0.552, 1.112, 20.293], [9.646, 2.91, 22.118], [1.923, 4.616, 18.768], [1.999, 1.146, 18.774], [8.237, 4.662, 22.601], [4.644, 9.921, 20.086], [9.649, 9.91, 22.117], [1.55, 4.662, 24.123], [8.657, 10.103, 18.28], [10.011, 9.866, 19.972], [1.55, 1.16, 24.129], [6.806, 8.163, 24.127], [7.123, 9.91, 22.309], [5.649, 2.912, 23.699], [2.054, 4.444, 16.666], [8.51, 1.093, 20.494], [7.125, 6.413, 22.315], [5.657, 9.91, 23.7], [1.873, 9.912, 22.313], [4.4, 9.908, 22.118], [0.428, 8.055, 19.819], [9.65, 6.413, 22.115], [0.441, 4.684, 20.259], [2.992, 8.163, 22.602], [2.986, 1.162, 22.602], [3.236, 1.193, 20.448], [3.222, 4.625, 20.458], [1.876, 6.413, 22.307], [3.363, 8.189, 20.45], [0.4, 2.91, 23.702], [0.708, 6.724, 15.682], [8.242, 8.162, 22.603], [1.556, 8.16, 24.124], [3.652, -0.126, 18.346], [10.495, 10.163, 13.474], [7.341, 3.304, 15.518], [2.669, 0.525, 13.813], [3.157, 2.882, 16.16], [4.918, 3.011, 15.841], [2.195, 1.217, 16.484], [5.774, 1.179, 20.361], [4.562, 9.314, 16.976], [6.046, 4.606, 15.106], [4.666, 10.202, 15.525], [1.414, 5.073, 14.761], [8.671, 0.797, 15.582], [8.988, 2.707, 14.724], [2.948, 8.293, 16.879], [5.449, 7.5, 17.665], [8.769, 9.563, 16.174], [3.664, 5.89, 18.309], [6.057, 5.062, 17.286], [0.874, 2.864, 18.544], [7.448, 4.413, 18.624], [0.438, 9.605, 16.044], [0.348, 2.085, 14.701], [3.398, 2.914, 18.328], [1.117, 0.442, 14.861], [8.766, 8.436, 12.161], [8.768, 4.969, 17.351], [4.437, 5.821, 15.619]]}, "run_times": ["melt and quench of 2 cells with the learned potential PET-MAD, 64 runs (171 atoms): 3,361 to 6,929 s each on 4 vCPUs (AMD EPYC, Intel Xeon).", "r²SCAN relaxation, 128 runs (171 atoms): 155 to 892 s each on 16 vCPUs (AMD EPYC, Intel Xeon).", "HSE06 single point, 4 runs (171 atoms): 633 to 824 s each on 16 vCPUs (AMD EPYC, Intel Xeon)."]}